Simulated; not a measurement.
{"material": "amorphous SiO₂/largely crystalline HfO₂ with an oxide layer of 75% Al and 25% Ti", "family": "dipole layers between amorphous silica and largely crystalline hafnia", "design": {"dopant": "Al", "codopant": "Ti", "share": 25}, "added_cations_1e14_per_cm2": {"Al": 5.44, "Ti": 1.81}, "method": "Learned potentials made this structure. NEP89 quenched the two films, and PET-MAD relaxed them, and then, with every mass set to 25 u, melted the middle of the stack at 5000 K, held it at 3200 K for 4.5 ps, cooled it to 1400 K in 9 ps and then to 100 K, and relaxed it. r²SCAN at 500 eV (PAW, Γ point, dipole correction) then relaxed it for up to 12 steps, towards 0.12 eV/Å. Atoms tagged 0 stayed where the potentials put them, and those tagged 2 moved as one body. The undoped stacks' and crystalline oxides' values were calculated beforehand in the DFT code, with the same PAW files. A threshold shift is the vacuum step of a blank, which is the same stack with a layer of HfO₂, less this stack's.", "check_against_measurements": "This method missed its check: for six elements, differences between mean shifts were 0.32 V off, where 0.25 was allowed and predicting no change gives 0.44. That supports a large change's direction, and not its size. The other quantities are unchecked. Measured with Al alone, in other stacks: +40 mV for each 10¹⁴/cm² (Suarez-Segovia et al., IEEE Electron Device Letters), and +0.12 V for 0.56 nm of its oxide (Zheng et al., IEEE Transactions on Electron Devices, 2022). Measured with Ti alone, in other stacks: about +0.25 V for 1 nm of its oxide (Maeng et al., Applied Physics Letters 96, 082905, 2010).", "limits": "There is no silicon channel, gate metal or fixed charge, and the layer was put at the interface by hand. The potentials have no explicit long-range electrostatics. PET-MAD's energies favour large dipoles more than r²SCAN's do, so it probably exaggerates differences between layers. The slab's free faces can set its gap. The melt's height is fixed by an assumed volume for each oxide, which the added thickness mostly repeats.", "note": "This is one small glass. Its step scatters from glass to glass by 0.6 to 1.2 V, depending on the layer, so only the mean of many is a prediction. A state's shares are as the DFT code divides it among the atoms, and another division would give other shares.", "zero_of_the_shifts": "The blank only adds HfO₂ to HfO₂, which should shift nothing, yet its vacuum step lies 0.26 ± 0.05 V from that of the stack with no layer, for an unknown cause. So the zero of these shifts is unsure by about that much, and those from the blank were mostly more negative than the measured ones.", "threshold_shift_of_all_cells_V": {"mean": 0.167, "standard_error": 0.069, "cells": 128, "mean_from_the_stack_with_no_layer": 0.431}, "r2SCAN": {"vacuum_step_hafnia_less_silica_eV": -0.035, "slab_gap_eV": 2.055, "highest_filled_state_shares": {"Si": 0.0, "O": 0.96, "Hf": 0.04, "Al": 0.0, "Ti": 0.0}, "lowest_empty_state_shares": {"Si": 0.0, "O": 0.2, "Hf": 0.04, "Al": 0.0, "Ti": 0.76}, "threshold_shift_V": -1.592, "largest_force_left_eV_per_angstrom": 0.117, "dopants": {"Al": {"effective_coordination_number": 4.2, "oxygen_bond_angstrom": 1.786, "share_of_its_oxygens_on_Si": 0.32, "share_of_its_oxygens_on_Hf": 0.74}, "Ti": {"effective_coordination_number": 5.22, "oxygen_bond_angstrom": 1.928, "share_of_its_oxygens_on_Si": 0.33, "share_of_its_oxygens_on_Hf": 0.78}}, "Si_O_Si_bridges": 39, "oxygens_on_one_Si": 18, "O_O_bonds": 0}, "structure_from_the_learned_potentials": {"cell_angstrom": [10.5, 10.5, 29.0], "elements": "Si Si O O Si O O Si O Si Si Si O O O O Si Si O O O O Si O O O O O Si O Si O O O O O Si O Si O Si O O O O O O O O O Si O Si Si Si Si O Si O O O O O Si Si O O O O O O Si O O O O O O Hf O O O O O Hf O O Hf O Hf O O Hf O O O Hf Hf O Hf Hf O O Hf O O O O Hf Hf O Hf Hf Hf O O O O Hf O O O O O O O Hf O Hf Hf O O Hf O O O O Hf Hf Hf O Hf O O Al Al O Ti O O O O O Al O Al Ti Al O O O O O Al O", "tags": "100111101110010111010010101001011010100111000111111010001110000100111010112212212112222221111121121222211212222121211112221111112122212121211122111111111111111111111", "positions_angstrom": [[7.085, 3.329, 13.992], [10.06, 7.42, 6.468], [2.42, 7.739, 7.607], [3.78, 8.55, 10.02], [2.114, 2.427, 16.01], [0.461, 3.505, 9.48], [6.434, 4.211, 10.674], [6.4, 3.985, 7.015], [7.457, 0.686, 11.298], [2.548, 0.809, 12.286], [8.595, 1.435, 12.226], [7.18, 6.887, 6.162], [9.618, 8.591, 7.52], [1.674, 0.801, 15.919], [2.889, 2.609, 8.531], [0.743, 9.225, 10.039], [10.386, 3.524, 10.959], [7.682, 3.81, 9.742], [6.654, 5.325, 6.072], [0.915, 4.231, 11.935], [2.307, 5.9, 5.811], [6.117, 7.909, 5.432], [4.986, 4.837, 11.061], [0.992, 3.598, 7.005], [3.976, 3.921, 10.226], [8.722, 7.001, 5.602], [9.761, 7.078, 10.698], [6.251, 1.048, 8.579], [8.091, 9.01, 7.885], [1.332, 3.228, 17.164], [3.432, 8.661, 8.457], [2.079, 0.806, 10.734], [1.018, 8.233, 15.251], [0.709, 1.144, 8.452], [4.523, 4.905, 12.619], [4.889, 4.062, 7.584], [8.749, 6.18, 11.631], [2.571, 5.163, 8.285], [4.986, 8.916, 6.056], [2.021, 7.107, 11.128], [1.542, 0.054, 9.417], [0.324, 8.316, 12.679], [0.806, 8.001, 5.564], [0.138, 6.085, 7.229], [6.625, 2.439, 6.434], [5.914, 9.051, 14.026], [8.163, 2.281, 9.568], [7.234, 6.613, 11.938], [9.912, 2.07, 11.47], [8.932, 4.572, 10.701], [3.646, 7.417, 11.137], [2.778, 10.134, 8.45], [0.605, 7.974, 11.099], [1.266, 2.675, 8.34], [3.678, 4.028, 8.651], [6.469, 0.862, 6.954], [4.657, 6.307, 10.476], [4.356, 9.601, 13.878], [7.887, 2.818, 12.705], [7.447, 4.266, 8.214], [7.717, 10.283, 6.898], [4.834, 8.659, 7.663], [3.55, 8.438, 5.37], [7.448, 0.773, 9.678], [1.484, 5.181, 7.06], [7.299, 7.582, 7.648], [3.059, 2.317, 12.55], [8.037, 9.782, 9.321], [9.068, 0.417, 13.348], [5.354, 0.035, 6.029], [3.765, 10.214, 12.497], [2.321, 7.546, 5.992], [1.711, 6.085, 13.964], [8.019, 2.7, 17.813], [3.699, 4.384, 23.579], [6.144, 7.878, 23.627], [8.374, 0.817, 20.05], [6.464, 6.126, 21.815], [7.581, 0.879, 22.094], [9.478, 5.927, 13.041], [3.743, 6.123, 21.618], [10.252, 9.058, 18.772], [6.15, 4.441, 16.845], [8.998, 9.626, 21.618], [7.582, 4.378, 22.101], [8.952, 7.879, 23.575], [3.698, 0.879, 23.57], [2.333, 7.876, 22.096], [6.14, 0.874, 23.62], [0.03, 10.16, 14.559], [5.819, 1.659, 18.917], [2.122, 0.498, 20.017], [10.321, 10.444, 20.016], [6.444, 0.982, 16.308], [8.946, 0.881, 23.571], [4.132, 0.106, 17.517], [8.948, 6.126, 19.43], [10.246, 6.126, 23.204], [4.385, 4.392, 18.8], [2.333, 4.378, 22.101], [4.998, 9.624, 23.198], [6.463, 2.629, 21.812], [1.218, 9.627, 21.816], [7.82, 5.387, 15.974], [6.939, 9.193, 17.338], [6.143, 4.374, 23.63], [5.729, 2.55, 14.162], [8.992, 2.632, 21.618], [4.995, 6.125, 23.206], [2.33, 0.878, 22.099], [3.742, 2.634, 21.62], [2.488, 4.086, 13.106], [7.584, 7.876, 22.1], [6.139, 3.51, 18.74], [1.214, 6.126, 21.809], [0.061, 1.539, 18.917], [7.06, 7.135, 15.235], [7.633, 7.648, 19.919], [9.124, 2.641, 19.468], [8.95, 4.384, 23.576], [3.746, 9.624, 21.614], [1.213, 2.627, 21.809], [2.33, 8.968, 17.561], [0.307, 6.596, 18.529], [2.311, 8.077, 19.932], [10.015, 4.393, 18.854], [0.585, 5.03, 17.239], [5.214, 7.034, 18.007], [10.245, 9.626, 23.205], [4.426, 5.521, 17.213], [0.894, 7.874, 23.626], [0.889, 0.878, 23.628], [4.995, 2.627, 23.205], [2.374, 6.033, 16.796], [0.893, 4.374, 23.626], [5.461, 9.446, 19.315], [3.702, 7.877, 23.569], [3.437, 9.678, 19.357], [10.244, 2.627, 23.203], [7.47, 9.237, 15.442], [4.185, 0.382, 14.908], [5.816, 6.677, 13.607], [6.469, 9.625, 21.807], [8.992, 6.129, 21.618], [6.43, 8.084, 18.695], [8.073, 1.76, 16.352], [7.625, 4.378, 19.937], [10.429, 7.11, 14.112], [3.715, 2.688, 16.217], [8.985, 0.308, 15.897], [3.41, 8.76, 14.967], [1.699, 3.272, 14.669], [8.004, 6.247, 17.73], [3.002, 10.074, 16.285], [4.354, 6.251, 15.075], [1.184, 8.089, 18.551], [2.599, 7.042, 15.204], [5.013, 1.768, 15.508], [8.119, 3.181, 15.272], [6.873, 4.938, 14.06], [4.252, 7.688, 12.622], [9.873, 5.63, 15.747], [9.16, 8.498, 14.657], [5.848, 0.171, 17.984], [1.346, 0.36, 13.272]]}, "structure_after_r2SCAN": {"cell_angstrom": [10.5, 10.5, 29.0], "elements": "Si Si O O Si O O Si O Si Si Si O O O O Si Si O O O O Si O O O O O Si O Si O O O O O Si O Si O Si O O O O O O O O O Si O Si Si Si Si O Si O O O O O Si Si O O O O O O Si O O O O O O Hf O O O O O Hf O O Hf O Hf O O Hf O O O Hf Hf O Hf Hf O O Hf O O O O Hf Hf O Hf Hf Hf O O O O Hf O O O O O O O Hf O Hf Hf O O Hf O O O O Hf Hf Hf O Hf O O Al Al O Ti O O O O O Al O Al Ti Al O O O O O Al O", "tags": "100111101110010111010010101001011010100111000111111010001110000100111010112212212112222221111121121222211212222121211112221111112122212121211122111111111111111111111", "positions_angstrom": [[7.248, 3.266, 13.94], [10.06, 7.42, 6.468], [2.42, 7.739, 7.607], [3.833, 8.539, 9.999], [2.352, 2.257, 15.977], [0.501, 3.532, 9.474], [6.488, 4.194, 10.686], [6.4, 3.985, 7.015], [7.485, 0.687, 11.28], [2.721, 0.821, 12.227], [8.707, 1.352, 12.172], [7.18, 6.887, 6.162], [9.618, 8.591, 7.52], [1.943, 0.64, 15.878], [2.889, 2.609, 8.531], [0.827, 9.25, 10.124], [10.448, 3.479, 10.964], [7.731, 3.811, 9.745], [6.654, 5.325, 6.072], [0.98, 4.138, 11.967], [2.307, 5.9, 5.811], [6.117, 7.909, 5.432], [5.044, 4.834, 11.075], [0.992, 3.598, 7.005], [4.012, 3.966, 10.213], [8.722, 7.001, 5.602], [9.921, 7.08, 10.774], [6.251, 1.048, 8.579], [8.091, 9.01, 7.885], [1.588, 3.068, 17.138], [3.432, 8.661, 8.457], [2.179, 0.872, 10.693], [1.155, 8.075, 15.314], [0.709, 1.144, 8.452], [4.585, 4.904, 12.628], [4.889, 4.062, 7.584], [8.893, 6.171, 11.668], [2.571, 5.163, 8.285], [4.986, 8.916, 6.056], [2.145, 7.135, 11.22], [1.569, 0.078, 9.439], [0.484, 8.369, 12.786], [0.806, 8.001, 5.564], [0.138, 6.085, 7.229], [6.625, 2.439, 6.434], [6.096, 8.9, 13.98], [8.19, 2.278, 9.534], [7.379, 6.603, 11.946], [9.996, 1.984, 11.365], [9.006, 4.553, 10.7], [3.759, 7.446, 11.156], [2.778, 10.134, 8.45], [0.726, 8.012, 11.216], [1.266, 2.675, 8.34], [3.678, 4.028, 8.651], [6.469, 0.862, 6.954], [4.769, 6.328, 10.524], [4.507, 9.412, 13.691], [8.076, 2.766, 12.667], [7.447, 4.266, 8.214], [7.717, 10.283, 6.898], [4.834, 8.659, 7.663], [3.55, 8.438, 5.37], [7.46, 0.782, 9.669], [1.484, 5.181, 7.06], [7.299, 7.582, 7.648], [3.257, 2.316, 12.494], [8.042, 9.785, 9.311], [9.194, 0.26, 13.215], [5.354, 0.035, 6.029], [3.914, 10.199, 12.377], [2.321, 7.546, 5.992], [1.899, 5.986, 14.034], [8.351, 2.584, 17.712], [4.096, 4.21, 23.526], [6.542, 7.704, 23.574], [8.72, 0.636, 19.968], [6.861, 5.952, 21.762], [7.978, 0.704, 22.042], [9.624, 5.862, 13.059], [4.141, 5.949, 21.566], [10.695, 9.006, 18.64], [6.357, 4.368, 16.782], [9.395, 9.452, 21.565], [7.979, 4.203, 22.048], [9.349, 7.704, 23.523], [4.095, 0.705, 23.517], [2.73, 7.701, 22.044], [6.537, 0.699, 23.567], [0.224, 9.984, 14.378], [6.111, 1.575, 18.777], [2.499, 0.297, 19.939], [10.727, 10.301, 19.968], [6.717, 0.829, 16.18], [9.343, 0.706, 23.518], [4.441, -0.08, 17.425], [9.261, 5.943, 19.412], [10.643, 5.952, 23.151], [4.706, 4.3, 18.792], [2.73, 4.203, 22.048], [5.395, 9.45, 23.146], [6.86, 2.454, 21.76], [1.615, 9.452, 21.764], [8.017, 5.277, 15.928], [7.258, 9.088, 17.299], [6.54, 4.199, 23.578], [5.919, 2.448, 14.097], [9.389, 2.457, 21.566], [5.392, 5.95, 23.154], [2.727, 0.704, 22.046], [4.14, 2.46, 21.567], [2.588, 4.032, 13.116], [7.982, 7.702, 22.048], [6.455, 3.415, 18.663], [1.611, 5.951, 21.757], [0.445, 1.438, 18.932], [7.247, 7.03, 15.246], [8.013, 7.524, 19.856], [9.429, 2.45, 19.415], [9.347, 4.21, 23.524], [4.143, 9.45, 21.561], [1.61, 2.452, 21.756], [2.727, 8.675, 17.406], [0.549, 6.484, 18.466], [2.652, 7.893, 19.843], [10.375, 4.23, 18.873], [0.837, 4.86, 17.235], [5.544, 6.968, 18.051], [10.642, 9.451, 23.153], [4.69, 5.486, 17.262], [1.292, 7.7, 23.574], [1.286, 0.704, 23.575], [5.392, 2.452, 23.153], [2.621, 5.858, 16.85], [1.29, 4.2, 23.574], [5.825, 9.392, 19.289], [4.099, 7.703, 23.516], [3.79, 9.486, 19.283], [10.641, 2.453, 23.151], [7.672, 9.176, 15.384], [4.439, 0.192, 14.786], [6.005, 6.65, 13.64], [6.866, 9.451, 21.754], [9.389, 5.954, 21.565], [6.78, 8.025, 18.701], [8.333, 1.657, 16.244], [7.965, 4.209, 19.886], [10.567, 6.908, 14.29], [3.952, 2.489, 16.139], [9.239, 0.218, 15.751], [3.483, 8.666, 14.793], [1.884, 3.143, 14.663], [8.309, 5.99, 17.702], [3.282, 9.931, 16.186], [4.553, 6.252, 15.113], [1.533, 7.915, 18.454], [2.776, 6.97, 15.287], [5.237, 1.58, 15.407], [8.301, 3.119, 15.206], [7.008, 4.866, 14.002], [4.44, 7.786, 12.609], [10.118, 5.547, 15.7], [9.321, 8.341, 14.654], [6.146, 0.061, 17.909], [1.521, 0.386, 13.212]]}, "run_times": ["melt and quench of 2 cells with the learned potential PET-MAD, 64 runs (165 atoms): 2,324 to 6,083 s each on 4 vCPUs (AMD EPYC, Intel Xeon).", "r²SCAN relaxation, 128 runs (165 atoms): 109 to 715 s each on 16 vCPUs (AMD EPYC, Intel Xeon).", "HSE06 single point, 4 runs (165 atoms): 461 to 932 s each on 16 vCPUs (AMD EPYC, Intel Xeon)."]}